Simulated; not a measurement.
{"formula": "SrGeO3", "space_group": "P-1", "property": "spin–orbit splittings at the band edges", "method": {"name": "r²SCAN with spin–orbit coupling", "program": "dft", "known_error": "In our tests on 11 semiconductors with no atom heavier than tellurium, r²SCAN's split-off energies were typically 5% under the measured ones (in Carrier and Wei, arXiv:cond-mat/0403409), while its gaps are usually too narrow, and its spin splittings have had only one test against measurement (Sakano et al., arXiv:1205.3005)."}, "notes": ["The bands, and so the gap, were made self-consistent with spin–orbit coupling, with no atom moved.", "The crystal has an inversion, which with time reversal keeps every level twofold, so no band's spins are split.", "The remaining notes are on the crystal's structure and ground state.", "The gap in r²SCAN is typically 20 to 30% too narrow, by our tests."], "values": {"r²SCAN_gap_without_the_coupling_eV": 4.13, "r²SCAN_gap_with_the_coupling_eV": 4.13, "valence_top_at": "Γ", "conduction_bottom_at": "Γ", "valence_spin_splitting_meV": 0, "valence_spin_splitting_coefficient_α_eV_Å": 0, "conduction_spin_splitting_meV": 0, "conduction_spin_splitting_coefficient_α_eV_Å": 0}, "measured": ["Measured on SrGeO3 (cubic perovskite, Pm-3m): band gap 2.7 eV.", "Measured on SrGeO3 (cubic perovskite, Pm-3m): band gap 2.8 eV."], "structure": {"cell": {"a": 8.664, "b": 9.956, "c": 11.178, "alpha": 73.93, "beta": 89.95, "gamma": 77.87}, "sites": [["Sr", "2i", 0.0681, 0.1484, 0.1562], ["Sr", "2i", 0.1011, 0.1488, 0.5155], ["Sr", "2i", 0.2483, 0.4979, 0.0105], ["Sr", "2i", 0.2486, 0.5023, 0.5087], ["Sr", "2i", 0.4153, 0.8501, 0.3371], ["Sr", "2i", 0.4237, 0.8425, 0.9858], ["Ge", "2i", 0.0032, 0.4952, 0.7507], ["Ge", "2i", 0.1056, 0.7909, 0.2165], ["Ge", "2i", 0.2406, 0.2034, 0.861], ["Ge", "2i", 0.2546, 0.7949, 0.7108], ["Ge", "2i", 0.4, 0.2037, 0.359], ["Ge", "2i", 0.4972, 0.5068, 0.7487], ["O", "2i", 0.0037, 0.5866, 0.86], ["O", "2i", 0.0426, 0.4141, 0.4035], ["O", "2i", 0.0774, 0.8963, 0.635], ["O", "2i", 0.0903, 0.1094, 0.8434], ["O", "2i", 0.1234, 0.6265, 0.178], ["O", "2i", 0.1308, 0.7631, 0.3757], ["O", "2i", 0.1849, 0.3684, 0.7403], ["O", "2i", 0.2308, 0.8965, 0.1409], ["O", "2i", 0.2436, 0.76, 0.8708], ["O", "2i", 0.2507, 0.2393, 0.0035], ["O", "2i", 0.2732, 0.1024, 0.3294], ["O", "2i", 0.3148, 0.6288, 0.6745], ["O", "2i", 0.3675, 0.2398, 0.5009], ["O", "2i", 0.3836, 0.3672, 0.2382], ["O", "2i", 0.4015, 0.8937, 0.6467], ["O", "2i", 0.42, 0.0971, 0.8444], ["O", "2i", 0.4539, 0.5865, 0.3588], ["O", "2i", 0.4949, 0.4154, 0.903]], "relaxed_in": "r²SCAN", "starting_structure": "a measured one from the Crystallography Open Database"}, "ground_state": {"method": "r²SCAN", "program": "dft", "energy_above_hull_meV_per_atom": 0, "magnetic_order": "none"}, "notes_on_the_results": {"notes": ["Without the coupling, neither edge is a threefold level that lies clear of the other bands, so no split-off energy is given."]}, "run_times": {"this_property": ["r²SCAN+SOC single point with band energies (60 atoms, 12 k-points, with a search for the band edges over many further k-points): 1.7 min on 16 vCPUs (AMD EPYC)."]}}